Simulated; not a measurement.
{"formula": "BaSr2O3", "space_group": "Immm", "property": "point defect", "of": {"defect": "Cr on Sr's site"}, "method": {"name": "r²SCAN supercell at one k-point, searched from several starting structures in PBEsol, corrected for its size, and set against HSE06's band edges", "program": "VASP 6.6.1, with our DFT code for the band edges and the permittivity, and pydefect 0.10.1 for the correction", "known_error": "Twenty-nine levels of Ti to Cu, nearly all in tetrahedral semiconductors, were 0.2 eV from measured ones on average, but both in gaps of over 3.5 eV were 0.8 too high; formation energies were 0.5 eV off for Schottky and Frenkel pairs, nearly all in halides, and a like calculation of neutral oxygen vacancies was 0.8 eV off."}, "notes": ["Charges from +5 to −2 were calculated, in a supercell of 54 atoms whose images lie 11.2 Å apart. There, at one mean-value k-point, away from Γ, VASP relaxed 56 defect structures with PBEsol, and then, with r²SCAN, the best at each charge that the defect held. A relaxation stops, often at its first step in the second functional, once it is predicted to gain under 4 meV more in the first or 8 meV in the second, and that gain is counted. One that runs out of steps may have up to 50 meV left. The size correction (after Kumagai and Oba) uses a static permittivity of 24 to 33 by axis.", "Only the nearest neighbours are listed, so longer bonds may be left out.", "The remaining notes are on the crystal's structure and ground state.", "The gap in r²SCAN is typically 20 to 30% too narrow, by our tests."], "caution": "Some of these results are doubtful; see the notes after them.", "values": {"stable_charges": null, "transition_levels": null, "formation_energy_with_fermi_level_at_valence_band_top_eV": null, "formation_energy_with_fermi_level_in_mid_gap_eV": null}, "structure": {"cell": {"a": 3.726, "b": 5.301, "c": 11.267}, "sites": [["Ba", "2a", 0, 0, 0], ["Sr", "4i", 0, 0, 0.3316], ["O", "2d", 0.5, 0, 0.5], ["O", "4j", 0.5, 0, 0.1783]], "relaxed_in": "r²SCAN", "starting_structure": "a calculated one from the Alexandria database"}, "ground_state": {"method": "r²SCAN", "program": "our DFT code", "energy_above_hull_meV_per_atom": 25, "magnetic_order": "none"}, "notes_on_the_results": {"notes": ["The band edges are HSE06's, by our DFT code, 3.9 eV apart. Aligned by the mean electrostatic potential, HSE06's valence-band top lies 0.75 eV below r²SCAN's, and its conduction-band bottom 0.34 eV above r²SCAN's, whose gap is 2.84 eV with the supercell's settings. Unless it is said below, a deep level stays put while those edges move, so its depth changes by that edge's shift.", "The defect's levels aren't settled, since at a charge of +2 a run didn't finish or didn't settle.", "The study goes on without counting those runs of the defect, so none of the numbers below is settled. As the Fermi level rises through the gap, the defect's charge goes from +3 to +2, then +1, then 0, then −1. (+3/+2) lies 1.05 eV above the valence-band top and 2.87 eV below the conduction-band bottom. (+2/+1) lies 2.07 eV above the valence-band top and 1.85 eV below the conduction-band bottom. (+1/0) lies 2.97 eV above the valence-band top and 0.95 eV below the conduction-band bottom. (0/−1) lies 3.41 eV above the valence-band top and 0.51 eV below the conduction-band bottom.", "At a charge of +3, with one unpaired electron and 86% of the atoms' spin on one Cr, it has 4 O at 1.70 to 1.75 Å, where Sr had 6 O at 2.54 to 2.66 Å (of which 2 O are now 3.46 to 3.53 Å away), and lies 0.6 Å off the site, and one O atom has moved 1.2 Å towards the defect's site. At a charge of +2, with two unpaired electrons and 96% of the atoms' spin on one Cr, it has 4 O at 1.79 to 1.83 Å, where Sr had 6 O at 2.54 to 2.66 Å (of which 2 O are now 3.46 to 3.56 Å away), and lies 0.6 Å off the site, and one O atom has moved 1.2 Å towards the defect's site. At a charge of +1, with three unpaired electrons and 96% of the atoms' spin on one Cr, it has 4 O at 1.91 to 2.03 Å, where Sr had 6 O at 2.54 to 2.66 Å (of which 2 O are now 3.30 to 3.38 Å away), and lies 0.5 Å off the site, and one O atom has moved 0.8 Å towards the defect's site. At a charge of 0, with four unpaired electrons and 96% of the atoms' spin on one Cr, it has 3 O at 1.97 Å, where Sr had 6 O at 2.54 to 2.66 Å (of which 3 O are now 3.36 to 3.52 Å away), and lies 0.8 Å off the site. At a charge of −1, with five unpaired electrons and 94% of the atoms' spin on one Cr, it has 3 O at 2.12 to 2.21 Å, where Sr had 6 O at 2.54 to 2.66 Å (of which 3 O are now 3.48 to 3.51 Å away), and lies 0.8 Å off the site.", "Formation energy, not settled: 0.90 eV with the Fermi level in mid-gap (−4.07 eV at the valence-band top and 1.52 eV at the conduction-band bottom), under the conditions of growth that favour the defect most, with chemical potentials, counted from the elements at 0 K, of 0.00 eV for Cr and −1.59 eV for Sr, in equilibrium with elemental Cr, solid BaO from the Materials Project, solid SrO from the Materials Project and solid Ba₃Cr₂O₆ (structure by analogy). Where the energy is below zero, the defect would form until it had moved the Fermi level. These energies put the crystal 25 meV per atom above its competing phases of other formulas, which is within the functional's error, so it is taken as level with them, which narrows the chemical potentials' range or fixes them.", "At a charge of +1 the defect can capture a hole from the valence-band top, which frees 2.07 eV. Its luminescence isn't settled, since its levels aren't, so these numbers are only for information. The atoms then move, by 3.2 amu^½ Å in mass-weighted distance, and give 1.34 eV to phonons, so the emission peaks at 0.73 eV. Of that relaxation, 0.37 eV is the correction for the cell's size, mostly for the ions' polarisation beyond it. The motion and its forces are only those within the cell. By the forces that set off that motion, the phonons' mean energy is 52 meV, and so the Huang–Rhys factor is 26. That makes the band 0.62 eV wide at half its height in the cold, and 0.71 eV at 300 K. The two states' parabolas cross 0.10 eV up, which is the classical barrier to capture without light. Any error in HSE06's gap passes into these energies.", "At a charge of +2 and 0 at least one starting structure didn't settle, or rearranged the whole cell, and is left out. Where Cr has a partly filled d or f shell, its levels are less sure, since r²SCAN misplaces such a shell.", "Another form of this crystal is 4 meV per atom lower, so this one may be unstable to a distortion that this supercell can't hold."]}, "run_times": {"this_property": ["Our DFT code, r²SCAN single point (6 atoms, 72 k-points): 7 s on 4 vCPUs (AMD EPYC).", "Our DFT code, HSE06 single point with band energies (6 atoms, 72 k-points, bands at 1 k-point): 9 s on 16 vCPUs (AMD EPYC).", "Our DFT code, r²SCAN single point with band energies (6 atoms, 243 k-points, bands at 4 k-points): 8 s on 4 vCPUs (AMD EPYC).", "Our DFT code, r²SCAN DFPT Γ-point phonons, permittivity and Born charges with their ground state (6 atoms, 135 k-points, further k-points of its own for the field's response): 19 s on 16 vCPUs (AMD EPYC).", "pydefect, finite-size charge corrections, 49 runs: 2 to 3 s each on 4 vCPUs, summing to 1.9 min.", "Its runs, timed or not, include those on the perfect crystal, and any on an element, but not those behind its hull of competing phases."]}}